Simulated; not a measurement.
{"formula": "Ag3In2(PO4)3", "space_group": "C2/c", "property": "band gap under pressure", "method": {"name": "r²SCAN, from cells of slightly less and more volume with the shape and atoms relaxed, at 0 K", "program": "dft", "known_error": "In our tests of r²SCAN on nine mostly stiff crystals without moments, the gap's dE/d ln V was on average 1.0 eV from the measured one and its dE/dP 7 meV per GPa, though a soft crystal's error per GPa can be many times that."}, "notes": ["The remaining notes are on the crystal's structure and ground state.", "r²SCAN puts Cu's and Ag's filled d levels too high, so such a compound's gap is typically 0.8 to 1.5 eV too narrow, and can close."], "values": {"gap_slope_with_pressure_meV_per_GPa": 71.4, "gap_slope_with_log_volume_eV": -6.81, "least_direct_gap_slope_with_log_volume_eV": -7.21, "hydrostatic_bulk_modulus_GPa": 95.4}, "structure": {"cell": {"a": 12.635, "b": 12.875, "c": 6.621, "beta": 113.61}, "sites": [["Ag", "4a", 0, 0, 0], ["Ag", "4e", 0, 0.2188, 0.25], ["Ag", "4e", 0, 0.4976, 0.25], ["In", "8f", 0.2276, 0.3439, 0.1533], ["P", "4e", 0, 0.7695, 0.25], ["P", "8f", 0.2401, 0.3986, 0.6371], ["O", "8f", 0.0522, 0.3009, 0.9555], ["O", "8f", 0.0904, 0.1583, 0.7203], ["O", "8f", 0.1386, 0.0727, 0.3344], ["O", "8f", 0.1684, 0.4984, 0.6298], ["O", "8f", 0.1758, 0.3383, 0.4205], ["O", "8f", 0.241, 0.329, 0.8307]], "relaxed_in": "r²SCAN", "starting_structure": "a calculated one from the Materials Project"}, "ground_state": {"method": "r²SCAN", "program": "dft", "energy_above_hull_meV_per_atom": 0, "band_gap_eV": 1.67, "magnetic_order": "none"}, "notes_on_the_results": {"notes": ["With 2% less and more volume (steps of 0.02 in ln V), and the shape and atoms relaxed, the pressure changes by +1.99 and −1.83 GPa, which is a bulk modulus of 95.4 GPa. Each 1% of volume changes a by 0.41%, b by 0.42% and c by 0.35%, and the angles too.", "The r²SCAN gap changes by +144 meV when squeezed and by −128 meV when stretched, so dE/d ln V is −6.81 eV and dE/dP is 71.4 meV per GPa.", "The least direct gap changes by +155 meV when squeezed and by −134 meV when stretched, so its dE/d ln V is −7.21 eV and its dE/dP is 75.6 meV per GPa."]}, "run_times": {"this_property": ["r²SCAN relaxation in a fixed cell, 7 runs (40 atoms, 90 k-points): from 39 s (3 steps) to 69 s (7 steps) on 16 vCPUs (AMD EPYC), summing to 6.8 min.", "r²SCAN single point with band energies, 3 runs (40 atoms, 24 k-points, bands at 42 k-points): 16 to 21 s each on 16 vCPUs (AMD EPYC), summing to 57 s.", "Together these used 2.1 vCPU-hours."]}}